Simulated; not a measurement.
{"formula": "HfTa5", "space_group": "Cmmm", "property": "orbital make-up of the electronic states", "method": {"name": "r²SCAN, with Löwdin's projections of the states", "program": "our DFT code", "known_error": "In our tests on 61 crystals, our DFT code and VASP agreed within 0.05 eV on a centre and 1 point on a share nine times in ten, but another choice of orbitals often changes a share by 10 to 60% of itself, and typically moves a centre by 0.1 eV, or by 0.3 for an early metal's d and 0.7 for a metal's p."}, "notes": ["Our DFT code projects the states on free atoms' orbitals, made orthogonal by Löwdin's method, and our own script averages over energy, so counts and shares are approximate.", "A shell's centre is the mean energy of the middle 80% of its filled states, over all its element's atoms, and its marks are the means around their 10% and 90% points. Its count includes its share of the bonds, so a formally empty shell has one too.", "Energies are from the Fermi level, and states are counted down to −17 eV. A shell may have gaps between its marks, so its centre is a mean and needn't be a level. Weight in a distant band can pull a mark far out, and the centre too.", "Densities of states are of both spins, and are converged to about 5%, except beside narrow peaks and in dips. Those at the Fermi level are averaged over about 0.1 eV, so beside a steep edge they take in its tail.", "The rest of the states lies in shells that aren't named, such as most elements' outer s, or in no orbital, as between the atoms. Most metals' empty p shells aren't projected on, so their neighbours' counts and shares take in part of that weight.", "These states are calculated without spin–orbit coupling, which would split Hf 5d and Ta 5d."], "structure": {"cell": {"a": 4.719, "b": 10.011, "c": 4.735}, "sites": [["Hf", "2a", 0, 0, 0], ["Ta", "2c", 0.5, 0, 0.5], ["Ta", "4i", 0, 0.327, 0], ["Ta", "4j", 0, 0.1728, 0.5]], "relaxed_in": "r²SCAN", "starting_structure": "a calculated one from the Alexandria database"}, "values": {"filled_shells": {"Hf 5d": {"electrons_per_atom": 3.1, "centre_eV": -1.73, "lower_mark_eV": -3.8, "upper_mark_eV": -0.2}, "Ta 5d": {"electrons_per_atom": 4.0, "centre_eV": -1.64, "lower_mark_eV": -3.6, "upper_mark_eV": -0.3}}, "states_at_the_fermi_level_per_eV_per_atom": 1.47, "mean_states_per_eV_per_atom_in_ranges_from_the_fermi_level": {"−1.5 to 0 eV": 1.6, "−0.3 to 0 eV": 1.62, "0 to 0.3 eV": 1.17, "0 to 1.5 eV": 0.68}, "shares_at_the_fermi_level_percent": {"Ta 5d": 69, "Hf 5d": 14, "the rest": 16}, "states_at_the_fermi_level_per_eV_per_atom_of_its_element": {"Hf 5d": 1.26, "Ta 5d": 1.23}}, "ground_state": {"method": "r²SCAN", "program": "our DFT code", "energy_above_hull_meV_per_atom": 80, "magnetic_order": "none"}, "notes_on_the_results": {"notes": ["Within 1.5 eV of the Fermi level the density of states, per eV and atom and averaged over about 0.1 eV, is highest (2.17) at −1.35 eV. It stays above half of that from −1.58 to +0.18 eV, which reaches beyond those 1.5 eV. Within 1.5 eV of the Fermi level it is lowest (0.19) at +1.40 eV."]}, "run_times": {"this_property": ["Our DFT code, r²SCAN single point with density of states (6 atoms, 8×8×8 k-mesh, 3,150-point k-mesh for the density of states): 38 s on 16 vCPUs (Intel Xeon)."]}}